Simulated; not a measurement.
{"formula": "Ru2CrGa", "space_group": "P4/mmm", "property": "magnetic ground state among collinear orders", "method": {"name": "r²SCAN", "program": "dft", "known_error": "On metals of V to Ni other than oxides and halides in our tests, it told rightly whether a magnet has a net moment or is an antiferromagnet in 82 of 96, made strong magnets' net moments 14% too large on average, and gave moments to 13 of 22 that have no magnetic order. Its competing phases and elements may have used any of our builds. Put on one zero, their energies agreed within 0.13 meV per atom in nine of ten, but about one magnetic run in fifty ended in another state."}, "notes": ["The moments are spins alone, and a site's is that within a sphere whose radius is about 0.4 of its atom's shortest bond.", "r²SCAN puts the magnetic metals Cr, Fe and Co too low in energy beside many of their compounds, so one that has been made can seem unstable, most of all where that element is among its competing phases.", "Plain r²SCAN's moments in the antiferromagnetic metals that we tested were about right where the measured ones are large, but 1 to 2 μB too high where those are about 2 μB or less. Plain r²SCAN also gives moments, small or large, to many metals that have no magnetic order."], "caution": "Some of these results are doubtful; see the notes after them.", "values": {"magnetic_order": "antiferromagnetic", "kind_of_order_is_decided_in_this_method": false, "net_moment_μB_per_formula_unit": 0.0, "site_moments_μB": {"Ru": [0.06, -0.06, 0.0], "Cr": [1.9, -1.9]}, "list_of_orders": [{"order": "the ground state's order (spins opposed in 1/4 of the Cr–Cr pairs at 2.96 Å and all at 6.03 Å)", "energy_meV_per_magnetic_atom": -1.8}, {"order": "parallel spins", "energy_meV_per_magnetic_atom": 0}, {"order": "spins opposed in none of the Cr–Cr pairs at 2.96 Å and all at 6.03 Å", "energy_meV_per_magnetic_atom": 0.1}, {"order": "spins opposed in half of the Cr–Cr pairs at 2.96 Å and all at 6.03 Å", "energy_meV_per_magnetic_atom": 0.9}, {"order": "spins opposed in all of the Cr–Cr pairs at 2.96 Å and all at 6.03 Å", "energy_meV_per_magnetic_atom": 20}]}, "structure": {"cell": {"a": 2.965, "c": 6.018}, "sites": [["Ru", "2g", 0, 0, 0.2458], ["Cr", "1c", 0.5, 0.5, 0], ["Ga", "1d", 0.5, 0.5, 0.5]], "relaxed_in": "r²SCAN", "starting_structure": "a calculated one from the Open Quantum Materials Database"}, "ground_state": {"method": "r²SCAN", "program": "dft", "energy_above_hull_meV_per_atom": 16}, "notes_on_the_results": {"notes": ["By their coarse meshes of k-points, the list's energies can be several meV off.", "The crystal lies 16 meV per atom above another structure of this formula, one from the Materials Project in space group Fm-3m.", "The magnetic order is undecided, since the lowest states are too close to rank with confidence. One of them has a net moment of 1.5 μB per formula unit, and the values are for another. Spins are opposed in 1/4 of the Cr–Cr pairs at 2.97 Å and in half at 4.19 Å. The spins form (102) layers 2.1 Å apart, two up and two down.", "This is the lowest state found from 14 collinear starts. The list's distances and energies, per Cr, are from rougher runs with fewer k-points, on the structure relaxed from parallel spins. With the two compared states relaxed and with the full k-points, this state lies 3.0 meV per Cr below parallel spins. The list leaves out further states, from +6.5 up.", "In its magnetic order, a distortion shifts atoms by up to 0.02 Å, which is averaged out in the structure that is given."]}}